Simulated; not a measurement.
{"fragment": "Al(CH3CH(CH2)CH3)Cl2", "formula": "AlC4H9Cl2", "abbreviations": {"CH3CH(CH2)CH3": "isobutyl, C4H9"}, "face": "Al₃Sc(111)", "about": "Part of a network of reactions for the thermal atomic layer deposition of Al3Sc on itself. The slab was cut from the crystal at rev-vdW-DF2's lattice (a = 4.094 Å), and is 7.3 Å thick, with its lowest 50% of atoms held and Al and Sc outermost. In rev-vdW-DF2 it had the lowest surface energy of 9 endings of 5 low-index faces that aren't polar, each in its smallest cell, at chemical potentials midway between those of the film's equilibria with its two neighbouring solids. In rev-vdW-DF2's tests of this slab with Cl, CO and an adatom, a finer k-mesh than the energies' moved an energy of adsorption by up to 0.03 eV (2.3%), a wider cell (where the site was the same) by 0.04 eV (2.8%), and more held layers by 0.11 eV (7.6%), where the percentages are of those energies' mean size.", "method": "Plane-wave PAW DFT. rev-vdW-DF2 made the structures and vibrations, from starts that learned potentials proposed, and r²SCAN+rVV10, optB88-vdW and RPBE are single points on those structures. optB88-vdW is close kin to rev-vdW-DF2, so their agreement shows little, and RPBE has no dispersion, so it binds large fragments too weakly. A star marks what is adsorbed. Each fragment is alone in its cell on a clean face, where a film that grows is crowded and rough. Energies are electronic, with no zero-point energy unless they say so. The slab is Al48Sc16, with its lowest 32 atoms held, in a cell of 1.16 nm² by 27.5 Å, with a dipole correction. Its k-mesh is 2×2 shifted for structures and 3×3 shifted for energies, which are extrapolated from a Gaussian smearing of 0.2 eV. Each energy had a search for lower electronic states. rev-vdW-DF2's also tested for a magnet, and the other methods have spin only where it found one. Free molecules and solids were relaxed in rev-vdW-DF2 too, in cells and meshes of their own, and each method has one cutoff for them and the slab. Atoms count as bonded within 1.22 times the sum of their covalent radii plus 0.1 Å, and hollows of different stacking aren't told apart. Wavenumbers are with the slab held still, so by the reduced mass the stretch of a bond to one of its atoms is too low, by up to about half where that atom is much the lighter.", "search": "The learned potential PET-MAD relaxed 112 starts, which were made by docking it at random sites. It then tried 96 changes to the lowest. Another learned potential relaxed 144 more starts. DFT relaxed 5 of the proposed structures.", "known_errors": ["Against 9 binding energies of H, O and small molecules on Ru, Rh and Ir, derived from measurements, the mean absolute error was 0.33 eV (29% of the mean size) in rev-vdW-DF2, 0.49 (43%) in r²SCAN+rVV10, 0.33 (29%) in optB88-vdW and 0.29 (25%) in RPBE. In rev-vdW-DF2, all of them were too strong. RPBE's error is mostly that of NH₃ and two alkanes, which it binds too weakly or not at all. In rev-vdW-DF2, 7 differences between them of over 0.2 eV (0.61 on average) were 25% off, and 100% had the right sign. So rev-vdW-DF2 missed our pass mark (0.2 eV and 25%, with differences under 50% off and 85% right in sign). Trends between faces are barely tested. No measured case had a halogen, a precursor or a large ligand, or was on Mo or a compound.", "In all 26 whole reactions that were checked against tabulated enthalpies (of metal halides, carbonyls and RuO₄), all four methods put the way from the gaseous precursor to the film too far uphill, by a mean 1.6 to 1.9 eV a molecule (47% to 57% of the mean size). Their spread doesn't show this error, and how it's shared among the steps is unknown.", "A random 75 early fragments were searched again, about three times as hard and from another seed. In rev-vdW-DF2 that found a state over 0.1 eV lower (3% of a mean formation energy) in 6 of them, by at most 0.8 eV. The larger ones among them had had about 50 to 65 starts on PET-MAD, where later ones have 112."], "first_starts_that_became_something_else_on_PET-MAD": {"Al(CH3CH(CH2)CH3)Cl* + Cl*": 5}, "adsorption_energy_eV": {"reaction": "Al(CH3CH(CH2)CH3)Cl2(g) → Al(CH3CH(CH2)CH3)Cl2*", "rev-vdW-DF2": -1.92, "r²SCAN+rVV10": -1.98, "optB88-vdW": -1.98, "RPBE": -0.61, "range": "1.37 eV, 84% of their mean size (0.06 eV without RPBE)", "signs": "agree"}, "formation_energy_eV": {"reaction": "Al(solid) + 4 CH4(g) + 2 HCl(g) → Al(CH3CH(CH2)CH3)Cl2* + 4.5 H2(g)", "rev-vdW-DF2": -1.53, "r²SCAN+rVV10": -1.34, "optB88-vdW": -1.84, "RPBE": 0.44, "range": "2.28 eV, 177% of their mean size (0.50 eV without RPBE)", "signs": "differ, but only by RPBE's"}, "desorption": {"about": "Whole, by detailed balance with an ideal gas, assuming that every collision sticks with no barrier, on 15 sites a nm². It may react sooner. The adsorbate's atoms vibrate harmonically on a rigid slab, with imaginary modes and those under 50 cm⁻¹ raised to that, which understates the entropy of what is loosely bound.", "°C": [200, 300, 400], "rev-vdW-DF2_zero_point_change_on_adsorbing_eV": -0.01, "free_energy_of_adsorption_at_10_Pa_eV": {"rev-vdW-DF2": [-0.54, -0.27, 0.01], "r²SCAN+rVV10": [-0.6, -0.32, -0.05], "optB88-vdW": [-0.6, -0.32, -0.05], "RPBE": [0.76, 1.04, 1.32]}, "log10_rate_constant_per_s": {"rev-vdW-DF2": [-2.0, 1.4, 3.8], "r²SCAN+rVV10": [-2.6, 0.9, 3.4], "optB88-vdW": [-2.6, 0.9, 3.4], "RPBE": [12.0, 12.9, 13.6], "range": [14.6, 12.0, 10.2], "range_without_RPBE": [0.6, 0.5, 0.4]}}, "in_rev-vdW-DF2": {"bonded": "Al to 2 Al and 1 Sc; Cl to 1 Al and 1 Sc; Cl to 1 Sc", "bonds_to_the_slab_Å": {"Al1–Al(s)": [2.63, 3.01], "Al1–Sc(s)": [3.18], "Cl15–Sc(s)": [2.74], "Cl15–Al(s)": [2.77], "Cl16–Sc(s)": [2.66]}, "own_bonds_Å": {"Al1–C2": 1.98, "C2–C5": 1.54, "C5–C7": 1.53, "C5–C11": 1.53, "Al1–Cl15": 2.45, "Al1–Cl16": 2.26}, "bader_charge_e": -0.98, "bader_charges_e": {"Al1": 1.41, "C2": -0.65, "C5": 0.08, "C7": 0.03, "C11": -0.02, "Cl15": -0.83, "Cl16": -0.83}, "work_function_eV": {"clean": 4.43, "with_it": 4.35}, "d_band_centre_of_the_bonded_atoms_when_clean_eV": 1.95, "largest_move_of_a_slab_atom_Å": 0.27, "wavenumbers_cm-1": "30 50 62 65 79 80 97 112 140 151 184 202 231 255 298 334 359 391 419 628 641 805 874 933 944 997 1044 1136 1146 1178 1291 1307 1317 1356 1386 1419 1441 1443 1466 2782 2869 2906 2928 2931 2949 2975 2990 3004", "poses_and_their_eV_above_it_on_the_structures_mesh": [["Al to 2 Al and 1 Sc; Cl to 1 Al and 1 Sc; Cl to 1 Sc", 0.0], ["Al to 2 Al and 1 Sc; Cl to 1 Sc", 0.01], ["Al to 2 Al and 1 Sc; Cl to 1 Sc; Cl to 1 Al and 1 Sc", 0.03], ["Al to 1 Al and 1 Sc; Cl to 1 Sc", 0.04]], "structure_Å": "Al1 0.00 0.00 2.20; C2 0.82 -0.85 3.79; H3 0.05 -0.76 4.58; H4 1.68 -0.25 4.13; C5 1.24 -2.32 3.61; H6 0.49 -2.83 2.98; C7 1.28 -3.07 4.95; H8 2.01 -2.60 5.63; H9 0.30 -3.06 5.44; H10 1.58 -4.12 4.81; C11 2.59 -2.43 2.91; H12 3.41 -2.09 3.56; H13 2.81 -3.47 2.60; H14 2.62 -1.74 2.03; Cl15 -2.00 -1.41 2.16; Cl16 -0.55 2.14 2.68; Sc(s) -0.25 2.32 0.04; Al(s) -1.75 -0.06 -0.25; Al(s) 1.22 -0.18 -0.12; Sc(s) -3.07 -2.62 -0.05"}, "run_times": ["a search for a fragment's poses with the learned potential PET-MAD (80 atoms): 604 s on 16 vCPUs (AMD EPYC).", "relaxations with a learned potential, and not DFT (80 atoms): 22 s on one shared H100.", "rev-vdW-DF2 relaxation of a slab, 6 runs (64 to 80 atoms): 17 to 344 s each on 16 vCPUs (AMD EPYC, Intel Xeon).", "rev-vdW-DF2 single point on a slab, with a search for lower electronic states, 4 runs (64 to 80 atoms): 16 to 562 s each on 16 vCPUs (AMD EPYC, Intel Xeon).", "r²SCAN+rVV10 single point on a slab, with a search for lower electronic states, 2 runs (64 to 80 atoms): 87 to 100 s each on 16 vCPUs (AMD EPYC).", "optB88-vdW single point on a slab, with a search for lower electronic states, 2 runs (64 to 80 atoms): 23 to 30 s each on 16 vCPUs (AMD EPYC).", "RPBE single point on a slab, with a search for lower electronic states, 2 runs (64 to 80 atoms): 19 to 39 s each on 16 vCPUs (AMD EPYC, Intel Xeon).", "rev-vdW-DF2 force constants of an adsorbate by finite differences in the DFT code, 3 runs (80 atoms): 438 to 1,043 s each on 16 vCPUs (Intel Xeon)."]}